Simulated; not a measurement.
{"formula": "BaAg2NiF6", "space_group": "P2_1/c", "property": "electronic permittivity and Born charges", "method": {"name": "HSE06 perturbation theory, with the ions held, on the structure from r²SCAN+U (U = 2.4 eV on Ni), in its magnetic order", "program": "dft", "known_error": "In our tests of HSE06 on 15 magnetic insulators, beside four in which it gave no value or didn't finish, the electronic permittivity was typically 6% from the measured one, and no crystal's mean error was much over 10%, except in two compounds of Eu, whose values were 20 and 51% too high."}, "notes": ["The indices and the reflectance, at normal incidence, hold well below the gap and above the vibrations, and the polarisability is by Clausius and Mossotti's relation. A single permittivity is a mean over directions, and the single index and the reflectance follow from the mean electronic permittivity. The principal indices are listed lowest first, and the birefringence is their spread.", "Tensors have x along a and y in the plane of a and b, and a Born tensor is that of the atom at its site's listed position, with a row for each direction of the field. An element's sites are numbered in the structure's order.", "The structure's stability wasn't tested in HSE06.", "The remaining notes are on the crystal's structure and ground state.", "In our tests on five chlorides and bromides, the gap in r²SCAN with a U was up to 1.5 eV too narrow. We have tested no fluoride, whose gap may be several eV too narrow.", "r²SCAN+U can choose the wrong magnetic order, or give one to a crystal that really has none."], "caution": "The crystal's structure or ground state is in some doubt; see the notes after the results.", "values": {"electronic_permittivity": 2.59, "refractive_index": 1.61, "principal_refractive_indices": [1.597, 1.608, 1.62], "birefringence": 0.023, "reflectance_below_the_gap": 0.054, "electronic_polarisability_Å3_per_formula_unit": 12.6, "electronic_permittivity_tensor": [[2.58, 0, 0.01], [0, 2.62, 0], [0.01, 0, 2.55]], "born_charges_e": [{"site": "Ag", "mean": 1.31, "tensor": [[1.29, -0.09, -0.03], [-0.05, 1.49, 0.13], [-0.03, 0.11, 1.14]]}, {"site": "Ba", "mean": 2.74, "tensor": [[2.73, -0.14, 0.18], [-0.09, 2.78, 0.15], [0.12, 0.14, 2.72]]}, {"site": "Ni", "mean": 2.15, "tensor": [[2.11, -0.11, -0.1], [-0.09, 2.18, -0.11], [-0.07, -0.11, 2.16]]}, {"site": "F1", "mean": -1.24, "tensor": [[-1.17, -0.17, -0.1], [-0.19, -1.11, 0.04], [-0.1, 0.04, -1.45]]}, {"site": "F2", "mean": -1.25, "tensor": [[-1.33, 0.23, 0.05], [0.26, -1.39, 0.08], [0.06, 0.08, -1.05]]}, {"site": "F3", "mean": -1.26, "tensor": [[-1.21, -0.16, 0.05], [-0.19, -1.48, 0.16], [0.05, 0.19, -1.08]]}]}, "structure": {"cell": {"a": 5.847, "b": 6.128, "c": 10.158, "beta": 123.03}, "sites": [["Ag", "4e", 0.2766, 0.0671, 0.7528], ["Ba", "2a", 0, 0, 0], ["Ni", "2d", 0.5, 0, 0.5], ["F", "4e", 0.1511, 0.0819, 0.2907], ["F", "4e", 0.2903, 0.6601, 0.0697], ["F", "4e", 0.4413, 0.2234, 0.0861]], "relaxed_in": "r²SCAN+U (U = 2.4 eV on Ni)", "starting_structure": "a calculated one from the Alexandria database"}, "ground_state": {"method": "r²SCAN+U", "program": "dft", "energy_above_hull_meV_per_atom": 77, "magnetic_order": "ferromagnetic", "kind_of_order_is_decided_in_this_method": false}, "notes_on_the_results": {"notes": ["The remaining notes are on the crystal's structure and ground state.", "The magnetic order is undecided, since the lowest states are too close to rank with confidence."]}, "run_times": {"this_property": ["HSE06 single point (20 atoms, 18 k-points, spin-polarised): 31 s on 16 vCPUs (Intel Xeon).", "HSE06 DFPT permittivity and Born charges with their ground state (20 atoms, 18 k-points, further k-points of its own for the field's response, spin-polarised): 3.6 min on 32 vCPUs (AMD EPYC).", "Together these used 2.1 vCPU-hours."]}}